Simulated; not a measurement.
{"formula": "MgCdTe2", "space_group": "I-42d", "property": "surface energy and band edges", "of": {"face": "(1 1 0)", "termination": "MgCdTe2, with MgCdTe2 at 2.29 Å beneath it as cut"}, "method": {"name": "r²SCAN+rVV10 on a slab, with HSE06 for the band edges that are marked so", "program": "dft", "known_error": "In our tests on ten faces, ionisation energies were on average 0.4 eV off in HSE06 and 0.8 in r²SCAN, and up to 1.1 and 1.7 too low (MgO), and seven faces' affinities 0.3 and 0.4 eV off on average, and up to 0.9 and 1.2; the surface energy is untested."}, "notes": ["The cut breaks 3.4 Cd–Te (2.83 Å) and 3.4 Mg–Te (2.78 Å) bonds per nm², for the two new faces together.", "The slab is bare and stoichiometric. A learned potential (PET-OMat) chose its cut and starting positions, from which r²SCAN+rVV10 relaxed it, with its middle held. A reconstruction may have been missed.", "The remaining notes are on the crystal's structure and ground state.", "The gap in r²SCAN+rVV10 is typically 20 to 30% too narrow, by our tests.", "With spin–orbit coupling a gap in r²SCAN+rVV10 is usually too narrow, so it needn't be nearer the real one than the gap without."], "structure": {"cell": {"a": 6.471, "c": 12.977}, "sites": [["Mg", "4a", 0, 0, 0], ["Cd", "4b", 0, 0, 0.5], ["Te", "8d", 0.2441, 0.25, 0.125]], "relaxed_in": "r²SCAN+rVV10", "starting_structure": "a calculated one from the Materials Project", "slab": {"atoms": 40, "thickness_A": 22.9, "surface_cell": {"a": 7.94, "b": 7.94, "gamma": 109.6}}}, "values": {"surface_energy_J_per_m2": 0.42, "ionisation_energy_eV": 5.86, "electron_affinity_eV": 3.75, "ionisation_energy_hse06_eV": 6.09, "electron_affinity_hse06_eV": 3.64, "gap_at_face_eV": 2.12, "tensile_surface_stress_averaged_over_directions_N_per_m": 0.2, "outer_atoms_move_out_from_slab_middle_A": {"Te": 0.22, "Cd": -0.58, "Mg": -0.54}}, "ground_state": {"method": "r²SCAN+rVV10", "program": "dft", "energy_above_hull_meV_per_atom": 3, "magnetic_order": "none"}, "notes_on_the_results": {"notes": ["The values leave out spin–orbit coupling, which takes the crystal's gap from 2.12 to 1.86 eV, and can move both band edges."]}, "run_times": {"this_property": ["The learned potential PET-OMat, first guess at the structure, which DFT may not use (8 atoms): 10 s on 4 vCPUs (Intel Xeon).", "The learned potential PET-OMat, screening and relaxations of candidate slabs, 3 runs (at most 128 atoms): from 31 s (1 face) to 2.9 min (13 faces) on 16 vCPUs (Intel Xeon), summing to 4.0 min.", "r²SCAN+rVV10 relaxation in a fixed cell, 6 runs (cell with vacuum): from 16 s (16 atoms, 9 k-points, 6 steps) to 68 s (64 atoms, 3 k-points, 5 steps) on 16 vCPUs (AMD EPYC), summing to 3.7 min.", "r²SCAN+rVV10 single point, 6 runs (cell with vacuum): from 14 s (24 atoms, 16 k-points) to 76 s (64 atoms, 8 k-points) on 16 vCPUs (AMD EPYC), summing to 3.4 min.", "r²SCAN+rVV10 single point, 7 runs: from 6 s (8 atoms, 4×4×4 k-mesh) to 29 s (40 atoms, 2 k-points, cell with vacuum) on 4 vCPUs (AMD EPYC), summing to 1.9 min.", "r²SCAN+rVV10 single point with band energies, 3 runs (cell with vacuum): from 29 s (24 atoms, 16 k-points, bands at 20 k-points) to 2.4 min (64 atoms, 8 k-points, bands at 10 k-points) on 16 vCPUs (AMD EPYC), summing to 4.3 min.", "r²SCAN+rVV10 single point with band energies (8 atoms, 32 k-points, bands at 1 k-point): 8 s on 4 vCPUs (AMD EPYC).", "HSE06 single point (8 atoms, 32 k-points): 13 s on 16 vCPUs (AMD EPYC).", "HSE06 single point, 2 runs (4 k-points, cell with vacuum): 2.8 min (16 atoms) and 4.7 min (24 atoms) on 16 vCPUs (AMD EPYC).", "HSE06 single point (40 atoms, 2 k-points, cell with vacuum): 10 min on 32 vCPUs (AMD EPYC).", "Together these used 12 vCPU-hours.", "These runs were for 3 cuts of its faces together."]}}